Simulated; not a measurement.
{"formula": "AmI2", "space_group": "P2_1/c", "property": "magnetic ordering temperature, exchange couplings and magnons", "method": {"name": "r²SCAN+rVV10 fit to collinear orders' energies, with a classical Monte Carlo", "program": "The DFT code and UppASD 6.0.2", "known_error": "Our tests had too few crystals with such spins to give its error."}, "notes": ["The couplings are from the energies of collinear orders, with the relaxed crystal held. 26 runs were made, in cells of up to 24 atoms. The k-meshes have 12 to 27 points.", "The Curie–Weiss temperature is much rougher than an ordering temperature, and can have the wrong sign where couplings compete.", "With the same couplings, quantum spins S would have mean-field and Curie–Weiss temperatures (S + 1)/S times as large as these classical ones.", "The remaining notes are on the crystal's structure and ground state.", "Nearly all the compounds of Am from which the hull is built are copies of like elements' compounds, so a missing competing phase is likelier than usual.", "In our tests against measurement, r²SCAN bound trivalent americium too weakly, by about 0.8 eV for each Am atom, and tetravalent by 0.4. So it can make americium divalent where it really isn't.", "r²SCAN puts the filled 5f levels of americium too high and the empty ones too low, so the real gap may be much wider than r²SCAN's, as it was by 1.5 to 2 eV in our tests of three dioxides.", "The ground state's two gaps alone don't show whether spin–orbit coupling has inverted the bands.", "With spin–orbit coupling a gap in r²SCAN+rVV10 is usually too narrow, unless the bands are inverted, so it needn't be nearer the real one than the gap without.", "r²SCAN+rVV10 can choose the wrong magnetic order, or give one to a crystal that really has none."], "caution": "The crystal's structure or ground state is in some doubt; see the notes after the results.", "values": {"curie_temperature_K": null}, "structure": {"cell": {"a": 7.389, "b": 8.207, "c": 7.779, "beta": 97.52}, "sites": [["Am", "4e", 0.2069, 0.0558, 0.3082], ["I", "4e", 0.0865, 0.7241, 0.5025], ["I", "4e", 0.3993, 0.1068, 0.717]], "relaxed_in": "r²SCAN+rVV10", "starting_structure": "a measured one from the Crystallography Open Database"}, "ground_state": {"method": "r²SCAN+rVV10", "program": "dft", "energy_above_hull_meV_per_atom": 0, "magnetic_order": "ferromagnetic"}, "notes_on_the_results": {"notes": ["Because of the f moments of Am, none of the figures below is given as a value.", "They are fitted to E = −Σ J e·e over pairs of unit vectors, so a positive J favours parallel spins. There are 16 couplings, out to 8.9 Å, which take in those of longer bonds. Of the couplings, 1 is too small to tell from none, and taken as none. The fit misses the energies by 0.03 meV per spin, where those energies span 12 meV per spin. The spins are Am 7.0 μB, by the orders' net moments. Spin–orbit coupling is left out, and the functional describes the f moments of Am badly, so what follows may be far from the truth.", "The chief couplings in meV, each with the first atom's number of such neighbours: Am–Am +2.84 (1 at 4.63 Å), +1.01 (1 at 5.01 Å), +1.50 (2 at 5.03 Å), +1.40 (2 at 5.13 Å), +1.50 (1 at 5.42 Å), +1.23 (2 at 6.12 Å), +0.99 (2 at 6.35 Å), +0.11 (1 at 6.93 Å), +0.16 (2 at 7.39 Å), +0.12 (2 at 7.78 Å), +0.03 (2 at 8.21 Å), +0.11 (2 at 8.51 Å), −0.06 (1 at 8.59 Å), +0.02 (2 at 8.66 Å), +0.06 (2 at 8.88 Å).", "All of one atom's couplings add up to: Am +16.6 meV.", "In the model this order is stable against every small turn, so no spiral, canting or other order lies lower.", "In a classical Monte Carlo (UppASD) it orders at 51 K, against 64 K in mean field. The Curie–Weiss temperature is +64 K for these classical spins.", "Magnons, by UppASD's linear spin-wave theory without anisotropy: their band is 6.9 meV wide, and the stiffness D of ħω = Dq² is 24 meV Å². That is an exchange stiffness A of 0.58 pJ/m.", "The remaining notes are on the crystal's structure and ground state.", "Its volume ends 6% smaller than in the measured structure from which it began, which is beyond the usual error.", "The gap depends on the magnetic order: on the k-points of the final runs in r²SCAN+rVV10, an order with opposed spins at +4.2 meV per Am has a gap about 0.3 eV wider than the given order's."]}, "run_times": {"this_property": ["r²SCAN+rVV10 single point, 3 runs (12 atoms, 3×3×3 k-mesh, spin-polarised): 1.9 to 2.8 min each on 4 vCPUs (AMD EPYC), summing to 7.0 min.", "r²SCAN+rVV10 single point, 23 runs (spin-polarised): from 34 s (12 atoms, 3×3×3 k-mesh) to 1.9 min (24 atoms, 12 k-points) on 16 vCPUs (AMD EPYC), summing to 30 min.", "UppASD, classical Heisenberg Monte Carlo temperature scan with the model's ground state and spin waves (4 spins and 50 couplings per cell, supercells of some thousands of spins): 37 s on 16 vCPUs (AMD EPYC).", "Together these used 8.5 vCPU-hours."]}}